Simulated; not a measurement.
{"formula": "Ga4As3P", "space_group": "P-43m", "property": "point defect", "of": {"defect": "P on Ga's site"}, "method": {"name": "HSE06 supercell at one k-point, with the atoms held where r²SCAN left them after a search in PBEsol, and corrected for its size", "program": "VASP 6.6.1, with our DFT code for the band gap and the permittivities, and pydefect 0.10.1 for the correction", "known_error": "This sort of defect wasn't checked systematically, but donors' levels deeper than 0.1 eV were 0.3 eV from measured ones on average, and anion vacancies' 0.5 eV."}, "notes": ["VASP then ran HSE06 on six of the defect's structures and on the perfect cell, with the atoms held. Those are the states that were stable in r²SCAN or might become so, and the hybrid hasn't tested any other charge. The valence-band top is the perfect cell's highest level, moved by r²SCAN's step from its k-point to the true top, and the gap of 1.7 eV is HSE06's by our DFT code.", "Only the nearest neighbours are listed, so longer bonds may be left out.", "The remaining notes are on the crystal's structure and ground state.", "The gap in r²SCAN is typically 20 to 30% too narrow, by our tests."], "caution": "Some of these results are doubtful; see the notes after them.", "values": {"host_band_gap_eV": 1.67, "stable_charges": [2, 1, 0], "transition_levels": [{"charges": "+2/+1", "above_valence_band_eV": 0.86, "below_conduction_band_eV": 0.81}, {"charges": "+1/0", "above_valence_band_eV": 1.0, "below_conduction_band_eV": 0.67}]}, "structure": {"cell": {"a": 5.611}, "sites": [["Ga", "4e", 0.2457, 0.2457, 0.2457], ["As", "3c", 0, 0.5, 0.5], ["P", "1a", 0, 0, 0]], "relaxed_in": "r²SCAN", "starting_structure": "an ordered model of a disordered alloy, made by putting other elements into a structure from the Materials Project or the Crystallography Open Database and relaxing it with the learned potential PET-OMat"}, "ground_state": {"method": "r²SCAN", "program": "our DFT code", "energy_above_hull_meV_per_atom": 5, "magnetic_order": "none"}, "notes_on_the_results": {"notes": ["Charges from +2 to −4 were calculated, in a supercell of 48 atoms whose images lie 9.7 Å apart. There, at one mean-value k-point, away from Γ, VASP relaxed 27 defect structures with PBEsol, and then, with r²SCAN, the best at each charge that the defect held. A relaxation stops, often at its first step in the second functional, once it is predicted to gain under 4 meV more in the first or 8 meV in the second, and that gain is counted. One that runs out of steps may have up to 50 meV left. The size correction (after Kumagai and Oba) uses a static permittivity of 12.9.", "As the Fermi level rises through the gap, the defect's charge goes from +2 to +1, then 0. (+2/+1) lies 0.86 eV above the valence-band top and 0.81 eV below the conduction-band bottom. (+1/0) lies 1.00 eV above the valence-band top and 0.67 eV below the conduction-band bottom. No negative state was found to be stable in the gap (though the crossing (0/−1) lies only 0.13 eV inside the conduction band).", "Counting from the valence-band top, the study from r²SCAN's energies, in the same gap, has (+2/+1) at 0.69 eV; (+1/0) at 0.96 eV; (0/−1) at 1.60 eV.", "At a charge of +2, it has 1 P at 2.26 Å and 3 As at 2.37 Å, where Ga had 1 P at 2.39 Å and 3 As at 2.44 Å. At a charge of +1, with one unpaired electron and 56% of the atoms' spin on two P and one As, it has 3 As at 2.42 Å and 1 P at 2.43 Å, where Ga had 1 P at 2.39 Å and 3 As at 2.44 Å. At a charge of 0, it has 3 As at 2.34 Å, where Ga had 1 P at 2.39 Å and 3 As at 2.44 Å, and lies 1.4 Å off the site.", "The charge +1 is stable by only 0.07 eV, which is within this method's error, so it may not be stable at all."]}, "run_times": {"this_property": ["Our DFT code, r²SCAN single point (8 atoms, 54 k-points): 6 s on 4 vCPUs (AMD EPYC).", "Our DFT code, HSE06 single point with band energies (8 atoms, 5×5×5 k-mesh, bands at 2 k-points): 35 s on 16 vCPUs (AMD EPYC).", "Our DFT code, r²SCAN single point with band energies (8 atoms, 5×5×5 k-mesh, bands at 4 k-points): 7 s on 4 vCPUs (AMD EPYC).", "Our DFT code, r²SCAN DFPT Γ-point phonons, permittivity and Born charges with their ground state (8 atoms, 128 k-points, 432-point k-mesh for the density and further k-points of its own for the field's response): 66 s on 16 vCPUs (AMD EPYC).", "pydefect, finite-size charge corrections, 33 runs: 2 to 3 s each on 4 vCPUs, summing to 68 s.", "Its runs, timed or not, include those on the perfect crystal, and the semilocal search for the defect's structures."]}}